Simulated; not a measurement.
{"material": "amorphous SiO₂/largely crystalline HfO₂ with an oxide layer of 75% Ti and 25% Ga", "family": "dipole layers between amorphous silica and largely crystalline hafnia", "design": {"dopant": "Ga", "codopant": "Ti", "share": 75}, "added_cations_1e14_per_cm2": {"Ga": 1.81, "Ti": 5.44}, "method": "Learned potentials made this structure. NEP89 quenched the two films, and PET-MAD relaxed them, and then, with every mass set to 25 u, melted the middle of the stack at 5000 K, held it at 3200 K for 4.5 ps, cooled it to 1400 K in 9 ps and then to 100 K, and relaxed it. r²SCAN at 500 eV (PAW, Γ point, dipole correction) then relaxed it for up to 12 steps, towards 0.12 eV/Å. Atoms tagged 0 stayed where the potentials put them, and those tagged 2 moved as one body. The undoped stacks' and crystalline oxides' values were calculated beforehand in the DFT code, with the same PAW files. A threshold shift is the vacuum step of a blank, which is the same stack with a layer of HfO₂, less this stack's.", "check_against_measurements": "This method missed its check: for six elements, differences between mean shifts were 0.32 V off, where 0.25 was allowed and predicting no change gives 0.44. That supports a large change's direction, and not its size. The other quantities are unchecked. No measured shift was compared for Ga. Measured with Ti alone, in other stacks: about +0.25 V for 1 nm of its oxide (Maeng et al., Applied Physics Letters 96, 082905, 2010).", "limits": "There is no silicon channel, gate metal or fixed charge, and the layer was put at the interface by hand. The potentials have no explicit long-range electrostatics. PET-MAD's energies favour large dipoles more than r²SCAN's do, so it probably exaggerates differences between layers. The slab's free faces can set its gap. The melt's height is fixed by an assumed volume for each oxide, which the added thickness mostly repeats.", "note": "This is one small glass. Its step scatters from glass to glass by 0.6 to 1.2 V, depending on the layer, so only the mean of many is a prediction. A state's shares are as the DFT code divides it among the atoms, and another division would give other shares.", "zero_of_the_shifts": "The blank only adds HfO₂ to HfO₂, which should shift nothing, yet its vacuum step lies 0.26 ± 0.05 V from that of the stack with no layer, for an unknown cause. So the zero of these shifts is unsure by about that much, and those from the blank were mostly more negative than the measured ones.", "threshold_shift_of_all_cells_V": {"mean": 0.003, "standard_error": 0.065, "cells": 126, "mean_from_the_stack_with_no_layer": 0.259}, "r2SCAN": {"vacuum_step_hafnia_less_silica_eV": -1.413, "slab_gap_eV": 3.07, "highest_filled_state_shares": {"Si": 0.0, "O": 0.94, "Hf": 0.06, "Ti": 0.0, "Ga": 0.0}, "lowest_empty_state_shares": {"Si": 0.02, "O": 0.21, "Hf": 0.01, "Ti": 0.76, "Ga": 0.0}, "threshold_shift_V": 0.252, "largest_force_left_eV_per_angstrom": 0.059, "dopants": {"Ga": {"effective_coordination_number": 3.93, "oxygen_bond_angstrom": 1.889, "share_of_its_oxygens_on_Si": 0.0, "share_of_its_oxygens_on_Hf": 0.75}, "Ti": {"effective_coordination_number": 4.63, "oxygen_bond_angstrom": 1.897, "share_of_its_oxygens_on_Si": 0.56, "share_of_its_oxygens_on_Hf": 0.59}}, "Si_O_Si_bridges": 39, "oxygens_on_one_Si": 18, "O_O_bonds": 0}, "structure_from_the_learned_potentials": {"cell_angstrom": [10.5, 10.5, 29.0], "elements": "Si Si O O Si O Si O Si Si O O O O O O Si O O Si O O Si O O O O O Si O O O O Si O O Si Si O O Si O Si Si O O Si Si O O O O O O Si O O O O O O O Si O O Si O Si Si O O Si O O O O O O Hf O Hf O O O Hf O O O O O O O Hf O O Hf O O O Hf O Hf Hf Hf Hf O Hf O Hf Hf O Hf O O O O O Hf O O Hf Hf O O Hf Hf O O O O O O O O O Hf Hf O O O Hf O Hf Hf Ti O O O Ga Ti O O O Ga Ti O O Ti O O O O O Ti O O Ti", "tags": "01010000111000011101111001001111111001100001110001010110001110011110111022211112211121111122122211112122122121122121211221212111121112221121111211111111111111111111111", "positions_angstrom": [[4.026, 0.804, 6.063], [8.614, 4.865, 9.959], [7.85, 9.579, 5.217], [7.927, 6.312, 9.77], [6.425, 9.243, 5.975], [7.815, 1.216, 8.431], [9.622, 6.257, 5.892], [5.628, 2.714, 8.71], [4.658, 7.772, 10.927], [3.374, 3.891, 14.068], [0.784, 6.556, 11.869], [0.784, 2.546, 5.372], [5.471, 4.987, 5.423], [0.204, 5.222, 5.192], [9.85, 6.064, 7.511], [5.636, 7.66, 9.619], [7.18, 2.459, 9.227], [1.843, 9.869, 9.459], [6.724, 6.075, 7.484], [6.459, 6.374, 9.061], [10.176, 4.636, 9.629], [3.74, 3.506, 10.183], [6.799, 0.582, 13.032], [9.876, 7.841, 5.545], [8.093, 5.905, 5.383], [4.37, 9.346, 11.123], [2.8, 4.302, 5.311], [1.184, 4.244, 7.385], [5.382, 6.468, 13.717], [7.662, 2.21, 10.769], [1.517, 6.243, 9.158], [1.989, 1.882, 9.391], [9.421, 3.708, 13.79], [4.698, 3.983, 9.001], [5.554, 5.171, 9.653], [3.598, 0.368, 7.596], [8.024, 10.09, 8.34], [1.9, 6.173, 10.738], [6.959, 6.074, 13.785], [4.524, 2.376, 5.907], [1.084, 0.961, 5.675], [5.212, 10.276, 5.591], [9.383, 9.387, 5.787], [8.943, 9.642, 11.208], [6.606, 10.237, 14.368], [4.967, 7.567, 14.864], [1.238, 4.073, 5.773], [2.177, 0.593, 8.385], [4.113, 4.438, 7.564], [5.311, 0.917, 12.407], [6.049, 7.687, 5.576], [3.281, 6.953, 10.766], [2.629, 0.649, 5.195], [8.337, 9.382, 9.734], [8.297, 6.327, 14.66], [6.734, 9.429, 7.577], [9.28, 9.691, 7.392], [1.032, 0.646, 7.263], [7.903, 3.868, 8.894], [1.875, 4.625, 11.298], [1.477, 8.963, 12.073], [10.432, 10.447, 5.094], [4.257, 4.004, 6.007], [10.288, 0.135, 11.056], [7.582, 2.847, 16.761], [1.381, 10.147, 11.004], [9.367, 8.338, 12.014], [0.467, 5.274, 8.405], [4.001, 10.445, 12.258], [9.733, 6.364, 13.863], [3.134, 2.93, 12.804], [6.55, 6.152, 5.89], [5.448, 9.764, 23.094], [7.913, 8.344, 21.752], [2.898, 9.887, 23.208], [10.31, 0.018, 17.589], [4.661, 3.37, 19.182], [0.248, 1.231, 21.196], [0.435, 4.782, 12.902], [10.421, 9.915, 23.25], [9.749, 1.34, 22.898], [4.389, 5.167, 13.864], [0.172, 8.173, 21.199], [1.828, 7.234, 14.536], [9.516, 4.678, 22.765], [3.651, 9.78, 13.656], [6.454, 3.499, 14.73], [2.001, 10.31, 15.664], [1.835, 3.35, 19.375], [0.135, 4.624, 21.085], [3.009, 6.545, 23.135], [7.938, 4.492, 21.581], [5.194, 1.323, 19.122], [0.513, 3.004, 23.044], [8.382, 6.37, 23.225], [6.669, 9.949, 21.524], [3.054, 5.057, 17.026], [6.272, 7.666, 17.458], [5.516, 4.78, 21.146], [3.387, 1.158, 16.413], [5.477, 1.288, 21.289], [0.714, 8.092, 18.606], [4.152, 8.227, 22.646], [1.842, 3.0, 21.518], [8.546, 1.326, 17.642], [2.665, 8.254, 21.232], [1.554, 9.95, 21.601], [9.39, 7.584, 18.149], [4.204, 1.04, 22.898], [1.198, 1.28, 18.652], [5.88, 9.926, 19.563], [9.575, 8.019, 22.802], [0.322, 6.43, 23.106], [5.456, 8.09, 21.104], [2.743, 4.792, 21.291], [6.133, 4.849, 17.505], [5.73, 1.731, 23.906], [0.01, 4.488, 18.919], [3.954, 6.362, 19.237], [8.6, 2.95, 23.606], [6.878, 6.319, 21.708], [6.587, 4.228, 19.394], [7.988, 0.86, 22.177], [9.995, 2.479, 18.68], [4.272, 4.928, 22.8], [5.255, 7.752, 19.137], [7.099, 2.24, 19.246], [1.148, 6.319, 19.467], [8.552, 4.835, 18.753], [3.429, 3.004, 22.969], [1.369, 9.846, 19.52], [6.833, 6.471, 19.604], [1.913, 7.701, 17.04], [5.501, 6.756, 23.082], [2.682, 1.136, 21.377], [1.636, 6.454, 21.537], [6.408, 9.123, 15.971], [3.912, 2.973, 15.343], [5.961, 4.283, 23.586], [0.275, 2.846, 11.883], [3.105, 8.653, 15.185], [4.455, 9.689, 16.435], [7.92, 6.424, 17.496], [6.79, 2.797, 22.667], [0.252, 8.091, 13.221], [5.3, 1.752, 17.079], [7.803, 1.863, 13.386], [2.602, 0.697, 11.619], [3.332, 4.655, 18.853], [1.761, 5.904, 16.156], [0.385, 5.244, 17.077], [7.413, 10.295, 17.198], [10.312, 9.353, 14.418], [0.137, 0.112, 15.716], [8.234, 3.012, 15.0], [7.7, 10.297, 11.974], [1.656, 1.975, 16.886], [2.372, 2.765, 11.046], [8.377, 5.18, 15.827], [1.856, 4.572, 14.398], [7.982, 7.633, 15.608], [9.356, 1.524, 15.697], [3.317, 0.894, 18.47], [8.933, 2.738, 12.049], [8.634, 4.503, 11.549], [5.307, 7.153, 12.258], [5.738, 3.418, 16.338]]}, "structure_after_r2SCAN": {"cell_angstrom": [10.5, 10.5, 29.0], "elements": "Si Si O O Si O Si O Si Si O O O O O O Si O O Si O O Si O O O O O Si O O O O Si O O Si Si O O Si O Si Si O O Si Si O O O O O O Si O O O O O O O Si O O Si O Si Si O O Si O O O O O O Hf O Hf O O O Hf O O O O O O O Hf O O Hf O O O Hf O Hf Hf Hf Hf O Hf O Hf Hf O Hf O O O O O Hf O O Hf Hf O O Hf Hf O O O O O O O O O Hf Hf O O O Hf O Hf Hf Ti O O O Ga Ti O O O Ga Ti O O Ti O O O O O Ti O O Ti", "tags": "01010000111000011101111001001111111001100001110001010110001110011110111022211112211121111122122211112122122121122121211221212111121112221121111211111111111111111111111", "positions_angstrom": [[4.026, 0.804, 6.063], [8.618, 4.858, 9.962], [7.85, 9.579, 5.217], [7.916, 6.297, 9.783], [6.425, 9.243, 5.975], [7.815, 1.216, 8.431], [9.622, 6.257, 5.892], [5.628, 2.714, 8.71], [4.63, 7.787, 10.865], [3.284, 3.866, 14.0], [0.707, 6.552, 11.802], [0.784, 2.546, 5.372], [5.471, 4.987, 5.423], [0.204, 5.222, 5.192], [9.85, 6.064, 7.511], [5.606, 7.65, 9.564], [7.172, 2.455, 9.219], [1.815, 9.866, 9.449], [6.724, 6.075, 7.484], [6.456, 6.363, 9.057], [10.178, 4.624, 9.622], [3.724, 3.511, 10.173], [6.752, 0.558, 13.009], [9.876, 7.841, 5.545], [8.093, 5.905, 5.383], [4.366, 9.369, 11.033], [2.8, 4.302, 5.311], [1.184, 4.244, 7.385], [5.319, 6.406, 13.613], [7.63, 2.203, 10.767], [1.519, 6.246, 9.136], [1.974, 1.887, 9.366], [9.408, 3.626, 13.758], [4.694, 3.98, 9.003], [5.556, 5.161, 9.66], [3.598, 0.368, 7.596], [8.024, 10.09, 8.34], [1.872, 6.183, 10.721], [6.887, 5.986, 13.67], [4.524, 2.376, 5.907], [1.084, 0.961, 5.675], [5.212, 10.276, 5.591], [9.383, 9.387, 5.787], [8.902, 9.62, 11.194], [6.535, 10.21, 14.341], [4.89, 7.48, 14.776], [1.238, 4.073, 5.773], [2.177, 0.593, 8.385], [4.113, 4.438, 7.564], [5.281, 0.924, 12.367], [6.049, 7.687, 5.576], [3.232, 6.995, 10.758], [2.629, 0.649, 5.195], [8.304, 9.364, 9.724], [8.199, 6.256, 14.572], [6.734, 9.429, 7.577], [9.28, 9.691, 7.392], [1.032, 0.646, 7.263], [7.91, 3.858, 8.904], [1.861, 4.634, 11.284], [1.427, 8.958, 12.075], [10.432, 10.447, 5.094], [4.257, 4.004, 6.007], [10.246, 0.113, 11.045], [7.464, 2.758, 16.695], [1.342, 10.131, 10.992], [9.303, 8.29, 11.961], [0.467, 5.274, 8.405], [3.983, 10.443, 12.184], [9.647, 6.314, 13.81], [3.07, 2.871, 12.763], [6.55, 6.152, 5.89], [5.229, 9.593, 22.991], [7.694, 8.174, 21.648], [2.679, 9.717, 23.104], [10.193, -0.089, 17.468], [4.528, 3.219, 19.002], [0.03, 1.066, 21.103], [0.338, 4.764, 12.8], [10.202, 9.745, 23.147], [9.53, 1.17, 22.794], [4.317, 5.114, 13.744], [-0.052, 7.997, 21.09], [1.707, 7.216, 14.44], [9.297, 4.508, 22.661], [3.655, 9.737, 13.57], [6.358, 3.42, 14.649], [1.91, 10.226, 15.493], [1.689, 3.21, 19.256], [-0.076, 4.459, 20.977], [2.79, 6.374, 23.032], [7.718, 4.322, 21.477], [5.083, 1.146, 18.966], [0.294, 2.833, 22.941], [8.163, 6.2, 23.122], [6.45, 9.778, 21.421], [2.883, 4.969, 16.928], [6.131, 7.563, 17.375], [5.306, 4.602, 21.039], [3.262, 1.076, 16.284], [5.258, 1.118, 21.185], [0.524, 7.959, 18.523], [3.933, 8.057, 22.542], [1.623, 2.829, 21.415], [8.44, 1.234, 17.547], [2.446, 8.084, 21.128], [1.335, 9.78, 21.498], [9.201, 7.456, 18.082], [3.985, 0.87, 22.795], [1.08, 1.138, 18.533], [5.693, 9.752, 19.463], [9.356, 7.849, 22.699], [0.103, 6.26, 23.003], [5.23, 7.924, 21.004], [2.524, 4.622, 21.187], [5.999, 4.751, 17.397], [5.511, 1.561, 23.803], [-0.16, 4.36, 18.811], [3.783, 6.181, 19.158], [8.381, 2.78, 23.503], [6.659, 6.149, 21.604], [6.426, 4.081, 19.295], [7.769, 0.69, 22.073], [9.869, 2.339, 18.613], [4.053, 4.758, 22.696], [5.077, 7.581, 19.032], [6.949, 2.096, 19.166], [0.953, 6.172, 19.369], [8.39, 4.696, 18.644], [3.21, 2.834, 22.866], [1.197, 9.701, 19.424], [6.648, 6.309, 19.511], [1.73, 7.583, 16.973], [5.282, 6.586, 22.979], [2.463, 0.966, 21.274], [1.417, 6.284, 21.434], [6.305, 9.046, 15.914], [3.796, 2.94, 15.28], [5.742, 4.113, 23.483], [0.258, 2.807, 11.817], [3.047, 8.579, 15.041], [4.337, 9.59, 16.346], [7.75, 6.295, 17.405], [6.571, 2.627, 22.563], [0.176, 8.058, 13.18], [5.185, 1.613, 16.94], [7.758, 1.831, 13.353], [2.57, 0.678, 11.583], [3.168, 4.487, 18.73], [1.598, 5.832, 16.079], [0.222, 5.121, 16.968], [7.259, 10.214, 17.18], [10.17, 9.313, 14.352], [0.062, 0.083, 15.611], [8.159, 2.992, 14.955], [7.658, 10.267, 11.961], [1.507, 1.847, 16.754], [2.332, 2.766, 11.011], [8.254, 5.079, 15.716], [1.775, 4.55, 14.301], [7.852, 7.541, 15.528], [9.262, 1.48, 15.63], [3.176, 0.774, 18.336], [8.918, 2.68, 12.023], [8.684, 4.486, 11.554], [5.274, 7.159, 12.191], [5.628, 3.309, 16.248]]}, "run_times": ["melt and quench of 2 cells with the learned potential PET-MAD, 64 runs (167 atoms): 2,525 to 5,817 s each on 4 vCPUs (AMD EPYC, Intel Xeon).", "r²SCAN relaxation, 128 runs (167 atoms): 104 to 1,191 s each on 16 vCPUs (AMD EPYC, Intel Xeon).", "HSE06 single point, 4 runs (167 atoms): 773 to 1,158 s each on 16 vCPUs (Intel Xeon)."]}